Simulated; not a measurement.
{"subject": "Segregation of N as an interstitial to the coincidence interface of B20 CoSi(001) with Ta-terminated WC-type TaN(0001)", "series": ["Guests as interstitials at the coincidence interface of B20 CoSi(001) with Ta-terminated WC-type TaN(0001), in which the guest changes", "N as an interstitial at the interfaces of CoSi (B20), in which the other material or the faces that meet changes"], "method": "Plane-wave PAW r²SCAN, at a cutoff of 510 eV, with no spin–orbit coupling, zero-point energy or entropy. The periodic cell has 307 sites and one guest for every 1.54 nm² of the interface, 8.8 Å from its images. Its size is fixed, and its second interface, whose atoms are held, is 11.5 Å away across the CoSi. The learned potential PET-MAD proposed forms at the interface from 66 starts. r²SCAN relaxed 6 of those forms, mostly the likeliest to be lowest. The perfect crystal, in a cell of 128 sites, was searched likewise. Throughout, the perfect crystal included, the guest is an added atom. It may prefer another sort of site, which isn't compared here. A guest beside a vacancy wasn't tried, and a large one may lie lower there. Nor was it tried on the sites of the TaN or inside that, where it may lie lower. Relaxations ran to 0.015 eV/Å, looser than the program's default, on 3 k-points with a Gaussian smearing of 0.25 eV. Each energy is a single point on 18 k-points, at a smearing of 0.15 eV, with a search for lower electronic states, extrapolated to no smearing. In those the program solves a few k-points and interpolates to the rest, which isn't its default, and the search's trials take a coarser mesh. The other cells' meshes are about as dense. The other methods are such single points on r²SCAN's lowest structures, scaled to their own volume of CoSi: PBEsol (480 eV, lengths × 1.0007) and RPBE (480 eV, lengths × 1.0174). Neighbours are an element's atoms up to 1.25 times as far as its nearest. A segregation energy is a form's energy less that of the guest's lowest form in the perfect crystal, so a negative one means that the interface binds it. Whether the guest would dissolve or precipitate isn't tested.", "known_errors": "In our tests on 6 cases at interfaces, twice the area moved the lowest segregation energy by 0.04 eV on average (8% of the mean size, and at most 0.11 eV), and the change in the work of separation by 0.07 eV on average (8% of the mean size, and at most 0.18 eV). Harder searches on other potentials found a form over 0.05 eV lower, in the bulk or at the interface, in none of 20 random cases, and on the faces in 4 of 20. None of those tests had a compound wire or SiO2. An added guest in a conducting compound has many forms. ", "lab_check": "Too few measurements could be compared to pass or fail our segregation energies at interfaces. Against the only one, a loosely measured enthalpy at Al's interface with Al₂O₃, r²SCAN bound the guest too weakly, by 57% of the measured size.", "clean_interface": {"method": "r²SCAN", "surface_cells_of_wire_and_partner": [8, 21], "angle_between_their_shortest_lattice_vectors_deg": 0.0, "wire_strain_percent": 0, "partner_principal_strains_percent": [-0.5, -1.5], "wire_thickness_A": 11.5, "partner_thickness_A": 10.9, "wire_atoms_in_a_full_layer": 32, "wire_atoms_added_at_the_interface": 0, "wires_outer_layers": [{"atoms": 32, "spacing_from_the_partners_first_layer_A": 2.45}], "pairs_across_the_interface": {"Co-N": {"shortest_A": 3.55}, "Co-Ta": {"shortest_A": 2.39, "within_3.55_A": {"pairs_per_nm2": 27.3, "mean_A": 2.94}}, "Si-N": {"shortest_A": 3.57}, "Si-Ta": {"shortest_A": 2.43, "within_3.37_A": {"pairs_per_nm2": 27.3, "mean_A": 2.88}}}, "work_of_separation_J_m2": 4.14, "work_of_parting_one_layer_within_the_wire_J_m2": 3.03, "doubts": ["Some of these results are doubtful; see the notes after them."], "found_by": "learned potentials' searches over translations and the number of the wire's formula units, with the lowest forms relaxed in r²SCAN. The orientation and termination were chosen, and the interface was kept sharp.", "notes_on_the_results": {"doubts": ["It has an electronic state 0.25 eV a cell below the one in which it was relaxed."]}}, "doubts": ["Some of these results are doubtful; see the notes after them."], "in_the_perfect_crystal": [{"form": "interstitial", "r²SCAN": {"nearest_site_of_the_clean_cell_A": 1.31, "guest_to_neighbours_A": {"Si": [1.69, 1.7], "Co": [1.8, 1.98, 2.07]}, "guest_Voronoi_volume_A3": 7.5, "largest_move_of_the_host_A": 0.4, "guest_Bader_charge_e": -2.02}}], "at_the_interface": [{"form": "interstitial, on the plane", "such_places_per_nm2": 0.65, "r²SCAN": {"nearest_site_of_the_clean_cell_A": 1.55, "guest_to_neighbours_A": {"Si": [1.77], "Co": [2.0], "Ta": [2.02, 2.05, 2.13]}, "guest_Voronoi_volume_A3": 9.4, "largest_move_of_the_host_A": 0.23, "guest_Bader_charge_e": -1.88, "segregation_energy_eV": -3.88}}, {"form": "interstitial, on the plane", "such_places_per_nm2": 0.65, "r²SCAN": {"nearest_site_of_the_clean_cell_A": 1.42, "guest_to_neighbours_A": {"Si": [1.76], "Co": [1.88], "Ta": [2.01, 2.04, 2.07]}, "guest_Voronoi_volume_A3": 9.2, "largest_move_of_the_host_A": 0.37, "guest_Bader_charge_e": -1.89, "segregation_energy_eV": -3.69}}, {"form": "interstitial, on the plane", "such_places_per_nm2": 0.65, "r²SCAN": {"nearest_site_of_the_clean_cell_A": 1.64, "guest_to_neighbours_A": {"Si": [1.77], "Co": [1.99], "Ta": [2.01, 2.04, 2.15]}, "guest_Voronoi_volume_A3": 9.3, "largest_move_of_the_host_A": 0.3, "guest_Bader_charge_e": -1.91, "segregation_energy_eV": -3.42}}, {"form": "interstitial, 0.2 Å from the plane", "such_places_per_nm2": 0.65, "r²SCAN": {"nearest_site_of_the_clean_cell_A": 1.55, "guest_to_neighbours_A": {"Si": [1.82], "Ta": [2.0, 2.1, 2.13], "Co": [2.06]}, "guest_Voronoi_volume_A3": 9.6, "largest_move_of_the_host_A": 0.35, "guest_Bader_charge_e": -1.79, "segregation_energy_eV": -3.35}}, {"form": "interstitial, on the plane", "such_places_per_nm2": 0.65, "r²SCAN": {"nearest_site_of_the_clean_cell_A": 1.89, "guest_to_neighbours_A": {"Co": [1.89, 1.99], "Ta": [2.05, 2.07, 2.07], "Si": [2.48, 2.67, 3.08]}, "guest_Voronoi_volume_A3": 9.3, "largest_move_of_the_host_A": 0.51, "guest_Bader_charge_e": -1.48, "segregation_energy_eV": -3.31}}, {"form": "interstitial, on the plane", "such_places_per_nm2": 0.65, "r²SCAN": {"nearest_site_of_the_clean_cell_A": 1.28, "guest_to_neighbours_A": {"Si": [1.78], "Ta": [2.0, 2.09, 2.14], "Co": [2.11]}, "guest_Voronoi_volume_A3": 9.3, "largest_move_of_the_host_A": 0.51, "guest_Bader_charge_e": -1.83, "segregation_energy_eV": -3.1}}], "lowest_form": {"segregation_energy_eV": {"r²SCAN": -3.88, "PBEsol": -3.85, "RPBE": -3.59}, "agreement": "The methods agree on the sign. In r²SCAN, PBEsol and RPBE the interface binds the guest. They span 0.29 eV, or 7% of the largest."}, "cohesion": {"method": "The cell is parted between its two materials by 13 Å of vacuum, with a dipole correction, and relaxed. The change in the work of separation is the guest's energy on the faces less that in its lowest form at the interface (Rice and Wang's measure), so a positive one strengthens it and a negative one embrittles it. This is ideal brittle parting, with no plasticity, and it matters only as far as the guest gathers there. r²SCAN relaxed 8 of the potential's forms on the faces. The two materials stay joined at the cell's second interface.", "lab_check": "This sort missed its lab check, of the sign of a guest's effect on adhesion. With the guest in the lowest form that counted on either face, r²SCAN (in some cases r²SCAN+rVV10) had the right sign in 12 of 13 cases where it lowers a measured adhesion, and in 6 of 11 where it raises one (3 of 11 before we found values on oxides' faces unsound, and stopped counting them). With the guest kept on the wire's face those were 9 of 13 and 9 of 11. Most of the measurements are loose, and a bare face can be far more reactive than a real one.", "doubts": ["Some of these results are doubtful; see the notes after them."], "with_the_guest_on_the_face_of_the_wire": {"form": "added, 0.5 Å beyond the outermost plane of the face of CoSi", "r²SCAN": {"guest_to_neighbours_A": {"Si": [1.71, 1.77], "Co": [2.05, 2.32]}, "largest_move_of_the_host_A": 0.28, "guest_Bader_charge_e": -2.04, "change_in_work_function_eV": 0.08, "segregation_energy_eV": -3.18}, "change_in_work_of_separation_eV_per_guest": {"r²SCAN": 0.69, "PBEsol": 1.04, "RPBE": 0.77}, "at_this_coverage": {"r²SCAN": {"J_m2": 0.07, "percent_of_the_clean_work": 1.7}}, "agreement": "The methods agree on the sign. In r²SCAN, PBEsol and RPBE it raises the work of this parting, which isn't the easiest. They span 0.35 eV, or 34% of the largest."}, "with_the_guest_on_the_face_of_the_other_material": {"form": "added, 1.1 Å beyond the outermost plane of the face of TaN", "r²SCAN": {"guest_to_neighbours_A": {"Ta": [2.01, 2.02, 2.02], "N": [2.66]}, "largest_move_of_the_host_A": 0.05, "guest_Bader_charge_e": -1.48, "change_in_work_function_eV": -0.02, "segregation_energy_eV": -5.71}, "change_in_work_of_separation_eV_per_guest": {"r²SCAN": -1.83, "PBEsol": -1.61, "RPBE": -1.84}, "at_this_coverage": {"r²SCAN": {"J_m2": -0.19, "percent_of_the_clean_work": -4.6}}, "agreement": "The methods agree on the sign. In r²SCAN, PBEsol and RPBE it lowers the work of separation of the interface. They span 0.23 eV, or 12% of the largest."}, "notes_on_the_results": {"doubts": ["In r²SCAN and RPBE, on the faces, the cell without the guest is magnetic, which may be an artefact.", "The clean CoSi parts more easily within itself, so this isn't where the joint would break, and its own atoms may also gain by staying on the other face."]}}, "structure": {"about": "The lowest form at the interface, relaxed in r²SCAN, in Å, from the guest outwards. The interface is normal to z.", "cell": [[8.764, 0.0, 0.0], [-4.382, 17.529, 0.0], [-0.312, -1.051, 22.454]], "atoms": "N 0.00 0.00 0.00; Si -1.39 0.10 -1.09; Co 0.95 -0.09 -1.76; Ta 1.45 -0.78 1.18; Ta -0.02 1.74 1.08; Ta -1.47 -0.85 1.29; N 0.00 0.03 2.66; Si 0.07 2.13 -1.86; Si 0.05 -2.36 -1.62; Co -2.11 -2.22 -0.86; Si 3.05 0.02 -0.93; Co -2.03 2.29 -1.02; Co 2.09 2.25 -1.03; Co 2.18 -2.29 -0.84; Co -1.26 -1.01 -3.04; Ta 0.01 -3.30 1.10; Ta -2.94 1.62 1.14; Ta 2.94 1.68 1.19; N 1.44 2.55 2.55; N 1.45 -2.46 2.65; N -1.48 2.52 2.58; Co -3.53 0.02 -1.70; N 2.91 0.01 2.64; N -1.48 -2.50 2.66; N -2.93 0.00 2.67; Si -2.18 1.25 -3.18; Si 2.28 1.21 -3.14; Si 0.90 -1.01 -3.86; Co 0.02 1.15 -4.02; Ta -0.01 1.72 4.02; Ta 1.45 -0.80 4.08; Ta -1.47 -0.81 4.11; Co 3.14 -1.05 -2.97; Ta 1.42 4.25 0.97; Si -1.00 4.31 -1.22; Ta 2.95 -3.28 1.28; Ta -2.94 -3.35 1.19; Ta 4.40 -0.87 1.13; Ta -1.53 4.25 1.16; Si -1.31 -4.48 -0.90; Co -1.26 3.36 -3.27; Co 1.03 4.30 -2.08; Si -2.15 -3.20 -3.00; Co 0.94 -4.53 -1.67; Si 2.27 -3.22 -3.01; Si -4.34 2.19 -1.22; Co 0.01 -3.28 -3.87; Si 4.42 -2.35 -1.29; Ta -0.01 -3.29 4.09; Ta 2.91 1.71 4.04; Ta -2.94 1.70 4.04; Si -3.51 -1.00 -3.81; Si 0.92 3.37 -4.10; Si -1.31 -0.19 -5.25; Si 3.06 4.35 -1.12; N -0.02 0.04 5.52; Co 3.19 3.31 -3.16; N -0.01 -4.94 2.68; Si 3.06 -4.66 -0.89; N -0.02 5.07 2.52; N -4.39 2.54 2.61; N 4.39 -2.49 2.69; Co -3.46 4.29 -1.81; Ta 1.44 4.22 3.97; Ta -1.48 4.22 4.00; Ta 1.46 -5.70 1.17; Ta 2.91 -3.30 4.12; Ta 4.37 -0.80 4.08; Ta -2.93 -3.31 4.12; Co -2.18 -2.35 -5.13; Co -4.37 1.15 -4.03; Co 2.22 -2.36 -5.15; Si 3.09 -0.21 -5.25; Ta -1.48 -5.79 1.30; Co 2.25 2.04 -5.32; Co -2.18 2.06 -5.34; Ta -4.37 4.15 1.10; Co 0.97 -0.14 -6.11; N 1.44 2.55 5.46; N -1.48 2.55 5.47; N 2.91 0.04 5.52; N 1.45 -2.46 5.55; N -2.94 0.03 5.53; N -1.47 -2.47 5.57; Si -3.49 3.38 -4.00; N 2.90 5.04 2.53; N 2.91 -4.97 2.67; Co -1.22 -5.49 -2.95; N -2.92 -4.98 2.71; N -2.97 5.09 2.59; Si 0.09 -2.39 -5.99; Si 0.09 2.00 -6.17; Si 0.08 6.37 -1.92; Co -2.02 6.30 -1.07; Co 4.39 -3.28 -3.87; Si 0.91 -5.44 -3.82; Si -2.15 5.54 -3.28; Ta -0.03 6.73 0.99; Co 2.09 6.42 -1.06; Si 2.33 5.58 -3.31; Si 0.09 -6.77 -1.40; Co 0.03 5.51 -4.17; Co -3.44 -0.14 -6.11; Co 3.14 -5.52 -2.99; Si -1.30 4.21 -5.46; Si -1.28 -4.60 -5.20; Ta -0.02 1.72 6.91; Co 5.29 -4.51 -1.64; Ta 1.44 -0.78 6.97; Co -2.13 -6.80 -0.85; Ta -1.48 -0.79 7.00; Ta 1.45 -5.79 4.09; Ta -1.47 -5.80 4.12; Ta -4.40 4.22 4.01; Co 2.28 -6.94 -0.85; Ta 4.38 -5.81 1.11; N -0.02 5.05 5.44; N -0.01 -4.96 5.56; N -4.40 2.54 5.47; Ta -2.96 6.76 1.13; N 4.37 -2.47 5.56; Co -1.22 -1.08 -7.32; Si 3.12 4.19 -5.45; Si 3.10 -4.60 -5.21; Co 0.97 -4.54 -6.06; Co 0.98 4.24 -6.31; Ta 2.90 1.72 6.94; Ta -2.94 1.71 6.94; Ta -0.01 -3.30 7.01; Si -4.31 2.00 -6.19; Ta -0.02 6.72 3.98; Si -4.31 6.40 -1.26; Si 4.45 -2.40 -6.01; Si -2.12 1.16 -7.51; N 2.90 5.05 5.44; Si 2.30 1.13 -7.56; N -2.94 5.05 5.45; N 2.91 -4.97 5.55; N 1.43 -7.42 2.64; N -2.93 -4.97 5.57; N -1.48 -7.48 2.63; Co 3.15 -1.10 -7.35; N 1.45 7.56 2.57; N -1.48 7.57 2.58; Co -4.34 5.51 -4.15; Ta 1.44 4.22 6.89; Ta -1.48 4.22 6.90; Ta 4.36 -0.79 6.98; Ta 0.01 -8.20 1.09; Ta 2.91 -3.30 7.00; Si -2.12 -3.22 -7.32; Si 4.46 -6.85 -1.50; Ta -2.94 -3.30 7.05; Si 0.95 -1.06 -8.20; Co -1.21 3.30 -7.55; Ta 4.37 -5.80 4.09; Co -3.42 4.25 -6.32; Ta -2.94 6.73 4.02; N -0.02 0.06 8.39; Co 0.08 1.09 -8.32; Co -1.27 7.67 -3.20; Si 2.29 -3.23 -7.44; Si 5.29 -5.44 -3.81; Si -2.08 -7.62 -3.12; Si -1.17 8.40 -1.05; Si 2.25 -7.65 -3.11; Co 0.04 -7.68 -3.98; Co -2.17 6.44 -5.41; Co 2.24 6.45 -5.41; Si 0.93 7.74 -4.03; Co 0.06 -3.24 -8.16; Co -2.16 -6.73 -5.22; Ta 2.92 -8.21 1.25; Co 2.22 -6.74 -5.23; N -1.50 2.56 8.33; Co 3.17 3.30 -7.57; N 1.45 2.59 8.34; Co 0.97 8.60 -1.89; N 2.90 0.09 8.39; N 1.46 -2.42 8.42; N -2.95 0.04 8.40; N -1.48 -2.46 8.48; Si 0.10 6.39 -6.28; Si -3.53 -1.01 -8.18; Ta -5.82 6.74 1.15; N 4.39 -7.45 2.64; Si 0.94 3.32 -8.41; Si 0.11 -6.77 -6.10; N -4.40 7.61 2.59; Ta -4.41 4.21 6.88; Ta 1.45 -5.81 6.98; Ta -0.02 -8.30 4.04; Ta -1.48 -5.81 7.02; Co -1.21 -5.45 -7.36; Co 5.33 -4.55 -6.07; Si -3.48 7.72 -3.97; Co -3.44 8.57 -1.73; N 1.45 -7.47 5.51; N -1.48 -7.48 5.52; N 1.44 7.55 5.47; N -1.48 7.55 5.47; Co -4.37 1.07 -8.41; Ta -0.02 6.71 6.89; Ta 2.91 -8.30 4.07; Co 3.15 -5.45 -7.37; Si -1.26 -0.22 -9.62; Si -3.48 3.36 -8.41; Co 4.40 -7.67 -4.00; Si -2.09 5.56 -7.69; N -0.02 5.04 8.32; Si 2.30 5.56 -7.67; N -4.40 2.53 8.36; Ta -5.86 6.72 4.01; N -0.01 -5.01 8.46; N 4.36 -2.48 8.48; Ta -0.04 1.80 9.72; Co -2.21 -2.30 -9.36; Si 0.98 -5.35 -8.28; Co 4.38 -3.29 -8.26; Si -4.28 6.39 -6.27; Co -5.58 7.65 -3.11; Ta 1.44 -0.72 9.86; Ta -2.94 6.71 6.90; Ta 4.37 -5.81 6.99; Co -2.13 2.03 -9.65; Co 0.05 5.48 -8.50; Ta -1.47 -0.77 9.99; N -2.95 5.02 8.30; Co 2.30 -2.30 -9.62; Si 4.47 -6.78 -6.11; N 2.89 5.07 8.32; Ta 5.79 -8.30 1.10; N 2.89 -4.97 8.41; Si -1.29 8.58 -5.40; Co 2.27 2.00 -9.78; N 4.37 -7.47 5.52; N -2.93 -4.98 8.49; Si -5.71 8.49 -0.99; N -4.40 7.55 5.47; Ta 0.01 -3.29 9.85; Ta -2.91 1.71 9.86; Co 0.86 -0.34 -10.40; Ta 2.87 1.81 9.90; Si -0.19 -2.31 -10.22; Si -1.25 -4.49 -9.55; Si 0.05 1.80 -10.48; Co 0.97 8.62 -6.25; Si 3.13 -0.20 -10.24; Ta -4.43 -0.76 9.82; Ta 1.43 4.31 9.81; Ta -0.02 -8.32 6.92; Ta -1.49 4.20 9.88; Ta 2.86 -3.35 9.92; Si -2.09 -7.57 -7.52; Co -1.22 7.73 -7.56; Si -1.24 4.13 -10.01; Ta 5.83 -8.31 4.05; Co -3.30 -0.18 -10.42; Ta -2.90 -3.30 10.04; Si 2.28 -7.56 -7.61; Co -4.34 5.52 -8.53; Si 5.27 -5.37 -8.23; Co -3.42 8.64 -6.26; Ta 2.91 -8.32 6.95; Co 0.84 -4.27 -10.41; Ta -5.87 6.72 6.92; Co 0.06 -7.56 -8.40; N -1.49 7.52 8.32; N 1.45 -7.52 8.34; Si 3.12 4.24 -10.06; N -1.47 -7.49 8.40; N 1.45 7.56 8.38; Co 0.95 4.07 -10.64; Ta -4.40 4.22 9.69; Si -4.23 1.94 -10.51; Si 4.53 -2.28 -10.32; Si 0.92 7.79 -8.42; Si 3.14 -4.38 -10.24; Si -5.64 8.57 -5.37; Ta 1.46 -5.90 9.88; Ta -1.46 -5.85 10.01; Co -2.14 -6.60 -9.56; Ta -0.05 6.73 9.73; Co -3.43 4.20 -10.63; Co 2.26 6.52 -9.79; Co -2.10 6.52 -9.84; Si -3.43 7.81 -8.43; Co 2.27 -6.55 -9.83; N -4.40 7.50 8.35; N 4.37 -7.51 8.40; Co -5.59 7.73 -7.57; Co 4.39 -7.61 -8.44; Ta -2.92 6.63 9.83; Ta 4.34 -5.84 9.85; Si -0.02 -6.43 -10.43; Ta 5.83 -8.31 6.96; Si 0.14 6.37 -10.56; Co 5.51 -4.36 -10.39; Ta 0.03 -8.37 9.73; Si 4.54 -6.51 -10.47; Si -4.27 6.56 -10.56; Ta 2.89 -8.40 9.88; Ta -5.87 6.73 9.91; Si -1.24 8.68 -10.14; Co 1.02 8.76 -10.60; Ta 5.83 -8.29 9.89; Co -3.49 8.84 -10.61; Si -5.64 8.72 -9.87"}, "notes_on_the_results": {"doubts": ["r²SCAN gives CoSi moments here that are probably that functional's error, and which have moved its values at such interfaces by up to about 30%. So the other methods are the better guide.", "In r²SCAN, at the interface, the cell without the guest is magnetic, which may be an artefact."]}, "run_times": ["relaxations with the learned potential PET-MAD, which propose the guest's sites, 3 runs (128 to 307 atoms): 333 to 913 s each on 16 vCPUs (AMD EPYC).", "r²SCAN relaxation, 2 runs (128 to 129 atoms): 131 to 230 s each on 8 vCPUs (AMD EPYC).", "r²SCAN single point, with a search for lower electronic states, in the DFT code, 11 runs (128 to 308 atoms): 32 to 782 s each on one H200.", "r²SCAN single point, with a search for lower electronic states, in the DFT code (129 atoms): 1,040 s on 16 vCPUs (AMD EPYC).", "PBEsol stresses of the perfect crystal, for its lattice, in the DFT code (8 atoms): 11 s on 16 vCPUs (AMD EPYC).", "PBEsol single point, with a search for lower electronic states, in the DFT code (129 atoms): 360 s on 16 vCPUs (AMD EPYC).", "PBEsol single point, with a search for lower electronic states, in the DFT code, 6 runs (128 to 308 atoms): 21 to 143 s each on one H200.", "RPBE stresses of the perfect crystal, for its lattice, in the DFT code (8 atoms): 11 s on 16 vCPUs (AMD EPYC).", "RPBE single point, with a search for lower electronic states, in the DFT code (129 atoms): 407 s on 16 vCPUs (AMD EPYC).", "RPBE single point, with a search for lower electronic states, in the DFT code (128 atoms): 24 s on one H100.", "r²SCAN relaxation, 12 runs (307 to 308 atoms): 26 to 395 s each on one H200.", "r²SCAN relaxation, 9 runs (307 to 308 atoms): 878 to 1,202 s each on 16 vCPUs (AMD EPYC, Intel Xeon).", "RPBE single point, with a search for lower electronic states, in the DFT code, 5 runs (307 to 308 atoms): 60 to 143 s each on one H200."]}